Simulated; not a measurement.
{"formula": "C4H11AuBIN2", "space_group": "P-1", "property": "electric field gradients and quadrupole couplings", "method": {"name": "r²SCAN+rVV10", "program": "dft", "known_error": "These runs use's own PAW data, which differ from the ground state's."}, "notes": ["The gradients are for atoms at rest. Vzz is the tensor's principal value of largest size. A coupling is the size of eQVzz/h, for the isotope's tabulated quadrupole moment Q (Stone, IAEA, INDC(NDS)-0833, 2021). A site's number counts its element's sites in the structure's order.", "Spin–orbit coupling is left out, which can move the gradients at and beside Au and I. In our tests it moved some heavy elements' by next to nothing, and Bi's in Bi₂Se₃ by over half.", "Our tests had no ²H, and no ¹⁴N in a molecule. Where water or a CH₃, NH₃ or NH₄ group turns, a measured coupling is an average, and can be far smaller.", "The remaining notes are on the crystal's structure and ground state.", "In our tests on compounds of Rh, Ir, Pd, Pt or Au with oxygen or a halogen, the gap in r²SCAN+rVV10 was typically 30 to 50% narrower than HSE06's, which may itself be too wide.", "With spin–orbit coupling a gap in r²SCAN+rVV10 is usually too narrow, so it needn't be nearer the real one than the gap without."], "structure": {"cell": {"a": 6.022, "b": 9.093, "c": 9.406, "alpha": 113.93, "beta": 91.53, "gamma": 102.83}, "sites": [["N", "2i", 0.0576, 0.3836, 0.1725], ["N", "2i", 0.1373, 0.3821, 0.7014], ["H", "2i", 0.0469, 0.8536, 0.4658], ["H", "2i", 0.0287, 0.1551, 0.7222], ["H", "2i", 0.0952, 0.3794, 0.4776], ["H", "2i", 0.1606, 0.6262, 0.1565], ["H", "2i", 0.2331, 0.6279, 0.3677], ["H", "2i", 0.2439, 0.1602, 0.5959], ["H", "2i", 0.2504, 0.4142, 0.9278], ["H", "2i", 0.2593, 0.5731, 0.6275], ["H", "2i", 0.3605, 0.5893, 0.8862], ["H", "2i", 0.3821, 0.3993, 0.5486], ["H", "2i", 0.469, 0.4085, 0.8025], ["Au", "1a", 0, 0, 0], ["Au", "1d", 0.5, 0, 0], ["B", "2i", 0.0982, 0.5711, 0.2499], ["C", "2i", 0.0399, 0.2418, 0.1092], ["C", "2i", 0.0877, 0.1974, 0.6336], ["C", "2i", 0.2247, 0.438, 0.5804], ["C", "2i", 0.3177, 0.4538, 0.8393], ["I", "2i", 0.4869, 0.9433, 0.7073]], "relaxed_in": "r²SCAN+rVV10", "starting_structure": "a measured one from the Crystallography Open Database"}, "values": {"sites": {"N1": {"Vzz_1e21_V_per_m2": -3.03, "asymmetry": 0.38, "isotope": "14N", "quadrupole_coupling_size_MHz": 1.5, "highest_NQR_line_MHz": 1.27}, "N2": {"Vzz_1e21_V_per_m2": -4.24, "asymmetry": 0.06, "isotope": "14N", "quadrupole_coupling_size_MHz": 2.1, "highest_NQR_line_MHz": 1.6}, "H1": {"Vzz_1e21_V_per_m2": 2.59, "asymmetry": 0.09, "isotope": "2H", "quadrupole_coupling_size_MHz": 0.179, "highest_NQR_line_MHz": 0.138}, "H2": {"Vzz_1e21_V_per_m2": 2.62, "asymmetry": 0.09, "isotope": "2H", "quadrupole_coupling_size_MHz": 0.181, "highest_NQR_line_MHz": 0.14}, "H3": {"Vzz_1e21_V_per_m2": 2.65, "asymmetry": 0.08, "isotope": "2H", "quadrupole_coupling_size_MHz": 0.183, "highest_NQR_line_MHz": 0.141}, "H4": {"Vzz_1e21_V_per_m2": 1.76, "asymmetry": 0.09, "isotope": "2H", "quadrupole_coupling_size_MHz": 0.122, "highest_NQR_line_MHz": 0.094}, "H5": {"Vzz_1e21_V_per_m2": 1.76, "asymmetry": 0.07, "isotope": "2H", "quadrupole_coupling_size_MHz": 0.122, "highest_NQR_line_MHz": 0.094}, "H6": {"Vzz_1e21_V_per_m2": 2.59, "asymmetry": 0.1, "isotope": "2H", "quadrupole_coupling_size_MHz": 0.179, "highest_NQR_line_MHz": 0.139}, "H7": {"Vzz_1e21_V_per_m2": 2.66, "asymmetry": 0.09, "isotope": "2H", "quadrupole_coupling_size_MHz": 0.184, "highest_NQR_line_MHz": 0.142}, "H8": {"Vzz_1e21_V_per_m2": 2.55, "asymmetry": 0.08, "isotope": "2H", "quadrupole_coupling_size_MHz": 0.176, "highest_NQR_line_MHz": 0.136}, "H9": {"Vzz_1e21_V_per_m2": 2.59, "asymmetry": 0.09, "isotope": "2H", "quadrupole_coupling_size_MHz": 0.179, "highest_NQR_line_MHz": 0.138}, "H10": {"Vzz_1e21_V_per_m2": 2.59, "asymmetry": 0.09, "isotope": "2H", "quadrupole_coupling_size_MHz": 0.179, "highest_NQR_line_MHz": 0.138}, "H11": {"Vzz_1e21_V_per_m2": 2.58, "asymmetry": 0.09, "isotope": "2H", "quadrupole_coupling_size_MHz": 0.178, "highest_NQR_line_MHz": 0.138}, "Au1": {"Vzz_1e21_V_per_m2": -76.1, "asymmetry": 0.37, "Vzz_axis": "towards a neighbouring C", "isotope": "197Au", "quadrupole_coupling_size_MHz": 1007, "highest_NQR_line_MHz": 515}, "Au2": {"Vzz_1e21_V_per_m2": -35.0, "asymmetry": 0.51, "Vzz_axis": "towards a neighbouring I", "isotope": "197Au", "quadrupole_coupling_size_MHz": 463, "highest_NQR_line_MHz": 241}, "B": {"Vzz_1e21_V_per_m2": -1.93, "asymmetry": 0.8, "isotope": "11B", "quadrupole_coupling_size_MHz": 1.89, "highest_NQR_line_MHz": 1.04}, "C1": {"Vzz_1e21_V_per_m2": -5.92, "asymmetry": 0.18}, "C2": {"Vzz_1e21_V_per_m2": 3.76, "asymmetry": 0.01}, "C3": {"Vzz_1e21_V_per_m2": 3.59, "asymmetry": 0.05}, "C4": {"Vzz_1e21_V_per_m2": 3.56, "asymmetry": 0.04}, "I": {"Vzz_1e21_V_per_m2": 55.2, "asymmetry": 0.01, "isotope": "127I", "quadrupole_coupling_size_MHz": 918, "highest_NQR_line_MHz": 275}}}, "ground_state": {"method": "r²SCAN+rVV10", "program": "dft", "energy_above_hull_meV_per_atom": 248, "magnetic_order": "none"}, "notes_on_the_results": {"notes": ["By Löwdin's projections in the DFT code, Au1's d orbitals hold 9.47 electrons, and dxy + dx²−y² − (dxz + dyz)/2 − dz² is +0.38, with z along the axis of Vzz; Au2's d orbitals hold 9.77 electrons, and dxy + dx²−y² − (dxz + dyz)/2 − dz² is +0.18, with z along the axis of Vzz. These counts move charge from anions to cations, so they compare only between sites with like neighbours, and to about 0.03 electron. A positive imbalance makes Vzz more positive, but uneven p orbitals, which aren't counted, often outweigh it.", "The gradient at Au1 and Au2 is less sure than the known error says. Those of linear gold(I) were 11 to 38% too small, and those of square-planar gold(III) up to 1.9 mm/s off, most of all where the measured one is near zero."]}, "run_times": {"this_property": ["r²SCAN+rVV10 single point with electric field gradients (40 atoms, 96 k-points): 1.7 min on 4 vCPUs (Intel Xeon).", "r²SCAN+rVV10 single point (40 atoms, 96 k-points): 17 s on 16 vCPUs (AMD EPYC).", "Together these used 11 vCPU-minutes."]}}